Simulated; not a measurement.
{"material": "amorphous SiO₂/largely crystalline HfO₂ with an oxide layer of 75% W and 25% Pb", "family": "dipole layers between amorphous silica and largely crystalline hafnia", "design": {"dopant": "Pb", "codopant": "W", "share": 75}, "added_cations_1e14_per_cm2": {"Pb": 1.81, "W": 5.44}, "method": "Learned potentials made this structure. NEP89 quenched the two films, and PET-MAD relaxed them, and then, with every mass set to 25 u, melted the middle of the stack at 5000 K, held it at 3200 K for 4.5 ps, cooled it to 1400 K in 9 ps and then to 100 K, and relaxed it. r²SCAN at 500 eV (PAW, Γ point, dipole correction) then relaxed it for up to 12 steps, towards 0.12 eV/Å. Atoms tagged 0 stayed where the potentials put them, and those tagged 2 moved as one body. The undoped stacks' and crystalline oxides' values were calculated beforehand in the DFT code, with the same PAW files. A threshold shift is the vacuum step of a blank, which is the same stack with a layer of HfO₂, less this stack's.", "check_against_measurements": "This method missed its check: for six elements, differences between mean shifts were 0.32 V off, where 0.25 was allowed and predicting no change gives 0.44. That supports a large change's direction, and not its size. The other quantities are unchecked. No measured shift was compared for Pb. No measured shift was compared for W.", "limits": "There is no silicon channel, gate metal or fixed charge, and the layer was put at the interface by hand. The potentials have no explicit long-range electrostatics. PET-MAD's energies favour large dipoles more than r²SCAN's do, so it probably exaggerates differences between layers. The slab's free faces can set its gap. The melt's height is fixed by an assumed volume for each oxide, which the added thickness mostly repeats.", "note": "This is one small glass. Its step scatters from glass to glass by 0.6 to 1.2 V, depending on the layer, so only the mean of many is a prediction. A state's shares are as the DFT code divides it among the atoms, and another division would give other shares.", "zero_of_the_shifts": "The blank only adds HfO₂ to HfO₂, which should shift nothing, yet its vacuum step lies 0.26 ± 0.05 V from that of the stack with no layer, for an unknown cause. So the zero of these shifts is unsure by about that much, and those from the blank were mostly more negative than the measured ones.", "threshold_shift_of_all_cells_V": {"mean": -0.523, "standard_error": 0.065, "cells": 128, "mean_from_the_stack_with_no_layer": -0.258}, "r2SCAN": {"vacuum_step_hafnia_less_silica_eV": -1.585, "slab_gap_eV": 2.919, "highest_filled_state_shares": {"Si": 0.0, "O": 0.95, "Hf": 0.04, "W": 0.0, "Pb": 0.0}, "lowest_empty_state_shares": {"Si": 0.01, "O": 0.4, "Hf": 0.02, "W": 0.56, "Pb": 0.0}, "threshold_shift_V": -0.041, "largest_force_left_eV_per_angstrom": 0.09, "dopants": {"Pb": {"effective_coordination_number": 2.58, "oxygen_bond_angstrom": 2.278, "share_of_its_oxygens_on_Si": 0.8, "share_of_its_oxygens_on_Hf": 0.0}, "W": {"effective_coordination_number": 4.67, "oxygen_bond_angstrom": 1.837, "share_of_its_oxygens_on_Si": 0.18, "share_of_its_oxygens_on_Hf": 0.57}}, "Si_O_Si_bridges": 44, "oxygens_on_one_Si": 8, "O_O_bonds": 0}, "structure_from_the_learned_potentials": {"cell_angstrom": [10.5, 10.5, 31.0], "elements": "Si Si O O Si O O Si O Si Si Si O O O O Si Si O O O O Si O O O O O Si O Si O O O O O Si O Si O Si O O O O O O O O O Si O Si Si Si Si O Si O O O O O Si Si O O O O O O Si O O O O O O Hf O O O O O Hf O O Hf O Hf O O Hf O O O Hf Hf O Hf Hf O O Hf O O O O Hf Hf O Hf Hf Hf O O O O Hf O O O O O O O Hf O Hf Hf O O Hf O O O O Hf Hf Hf O Hf O O W O Pb O O O Pb O O O O O O O W O O W W O O O O O O W W O", "tags": "1001111011100101110100101010010110101001110001111110100011100001001110101122122121122222211111211212222112122221212111122211111121222121212111221111111111111111111111111111", "positions_angstrom": [[10.089, 2.604, 10.847], [10.06, 7.42, 6.557], [2.42, 7.739, 7.696], [3.077, 8.022, 10.034], [1.948, 3.16, 13.79], [0.747, 3.263, 9.883], [6.718, 3.978, 10.79], [6.4, 3.985, 7.104], [2.315, 0.644, 10.859], [4.593, 2.626, 13.836], [6.936, 8.79, 14.19], [7.18, 6.887, 6.251], [9.618, 8.591, 7.609], [3.938, 1.28, 13.092], [2.889, 2.609, 8.62], [0.759, 9.328, 9.988], [9.911, 4.617, 13.373], [7.966, 4.077, 9.782], [6.654, 5.325, 6.161], [7.428, 5.484, 16.825], [2.307, 5.9, 5.9], [6.117, 7.909, 5.52], [5.211, 3.572, 11.113], [0.992, 3.598, 7.094], [4.246, 4.504, 10.194], [8.722, 7.001, 5.692], [1.721, 8.336, 12.284], [6.251, 1.048, 8.668], [8.091, 9.01, 7.974], [4.147, 9.809, 16.11], [3.432, 8.661, 8.546], [2.194, 2.836, 12.214], [3.356, 3.447, 14.529], [0.709, 1.144, 8.541], [9.65, 6.059, 12.687], [4.889, 4.062, 7.673], [9.462, 6.491, 11.111], [2.571, 5.163, 8.374], [4.986, 8.916, 6.146], [0.42, 6.898, 10.524], [1.571, 0.114, 9.482], [2.402, 6.503, 16.236], [0.806, 8.001, 5.653], [0.138, 6.085, 7.318], [6.625, 2.439, 6.523], [6.175, 7.937, 12.994], [7.107, 1.203, 11.198], [10.135, 1.15, 11.51], [8.947, 4.295, 14.637], [8.905, 5.317, 10.176], [3.231, 1.667, 11.659], [2.778, 10.134, 8.539], [1.557, 8.076, 10.715], [1.266, 2.675, 8.429], [3.678, 4.028, 8.74], [6.469, 0.862, 7.043], [10.026, 6.166, 16.166], [7.127, 8.529, 11.782], [9.697, 3.54, 12.174], [7.447, 4.266, 8.303], [7.717, 10.283, 6.987], [4.834, 8.659, 7.752], [3.55, 8.438, 5.459], [6.87, 0.208, 9.99], [1.484, 5.181, 7.148], [7.299, 7.582, 7.737], [5.171, 3.664, 12.734], [8.094, 9.78, 9.392], [0.94, 4.401, 13.915], [5.354, 0.035, 6.118], [1.707, 1.407, 17.921], [2.321, 7.546, 6.081], [6.171, 9.382, 10.783], [6.418, 10.154, 14.838], [3.68, 4.366, 25.49], [6.125, 7.86, 25.538], [7.944, 0.69, 21.982], [6.445, 6.108, 23.726], [7.562, 0.86, 24.006], [10.009, 0.49, 16.314], [3.724, 6.105, 23.529], [0.576, 6.188, 20.217], [10.472, 9.792, 19.958], [8.979, 9.608, 23.529], [7.562, 4.359, 24.012], [8.933, 7.861, 25.486], [3.679, 0.861, 25.481], [2.314, 7.857, 24.007], [6.12, 0.856, 25.53], [0.641, 4.186, 19.578], [5.316, 0.895, 21.579], [2.52, 0.735, 21.918], [1.34, 8.125, 20.103], [6.326, 0.561, 17.559], [8.927, 0.862, 25.482], [10.342, 8.15, 21.653], [9.382, 6.277, 21.408], [10.227, 6.108, 25.115], [5.652, 6.711, 18.688], [2.314, 4.36, 24.012], [4.978, 9.606, 25.109], [6.444, 2.61, 23.723], [1.199, 9.609, 23.728], [8.94, 2.576, 21.38], [2.55, 9.808, 19.907], [6.124, 4.355, 25.541], [7.308, 8.405, 17.952], [8.972, 2.614, 23.529], [4.976, 6.107, 25.117], [2.31, 0.86, 24.01], [3.723, 2.616, 23.531], [6.783, 7.971, 20.016], [7.565, 7.858, 24.011], [5.668, 2.956, 21.458], [1.194, 6.108, 23.72], [8.098, 6.448, 20.002], [4.493, 4.521, 21.261], [7.919, 8.171, 21.874], [1.294, 0.978, 20.32], [8.931, 4.366, 25.487], [3.726, 9.606, 23.525], [1.193, 2.609, 23.72], [10.049, 4.314, 21.422], [2.573, 7.914, 21.868], [3.107, 6.875, 19.592], [7.952, 9.8, 19.991], [3.462, 2.953, 18.373], [1.41, 1.765, 14.569], [10.226, 9.608, 25.116], [3.968, 6.422, 21.372], [0.875, 7.856, 25.537], [0.87, 0.86, 25.539], [4.976, 2.609, 25.116], [10.188, 2.321, 19.786], [0.874, 4.356, 25.537], [7.405, 4.07, 21.968], [3.683, 7.859, 25.48], [3.997, 9.839, 21.399], [10.224, 2.609, 25.114], [3.715, 6.063, 17.812], [4.882, 2.222, 19.548], [6.324, 0.708, 19.568], [6.45, 9.607, 23.718], [8.973, 6.11, 23.529], [9.19, 9.756, 21.42], [4.019, 1.819, 16.791], [8.201, 1.36, 13.027], [2.166, 2.842, 20.073], [8.041, 9.362, 12.998], [7.293, 2.383, 20.207], [0.524, 9.842, 13.179], [4.506, 2.13, 10.772], [10.31, 0.797, 21.821], [0.708, 8.619, 15.224], [2.151, 4.632, 18.25], [8.248, 7.59, 11.102], [4.636, 4.395, 17.735], [0.128, 3.219, 16.42], [6.578, 7.089, 16.996], [0.875, 8.009, 18.059], [9.605, 4.54, 18.253], [5.245, 0.622, 16.125], [8.882, 4.297, 16.605], [7.992, 2.864, 16.793], [8.816, 2.724, 9.839], [5.318, 7.759, 21.493], [7.358, 7.772, 15.366], [5.286, 9.529, 19.768], [5.687, 2.067, 14.84], [0.836, 7.33, 16.403], [0.797, 1.596, 16.36], [4.92, 7.089, 16.336]]}, "structure_after_r2SCAN": {"cell_angstrom": [10.5, 10.5, 31.0], "elements": "Si Si O O Si O O Si O Si Si Si O O O O Si Si O O O O Si O O O O O Si O Si O O O O O Si O Si O Si O O O O O O O O O Si O Si Si Si Si O Si O O O O O Si Si O O O O O O Si O O O O O O Hf O O O O O Hf O O Hf O Hf O O Hf O O O Hf Hf O Hf Hf O O Hf O O O O Hf Hf O Hf Hf Hf O O O O Hf O O O O O O O Hf O Hf Hf O O Hf O O O O Hf Hf Hf O Hf O O W O Pb O O O Pb O O O O O O O W O O W W O O O O O O W W O", "tags": "1001111011100101110100101010010110101001110001111110100011100001001110101122122121122222211111211212222112122221212111122211111121222121212111221111111111111111111111111111", "positions_angstrom": [[10.104, 2.636, 10.853], [10.06, 7.42, 6.557], [2.42, 7.739, 7.696], [3.092, 8.025, 10.033], [1.988, 3.24, 13.764], [0.763, 3.274, 9.883], [6.738, 4.024, 10.784], [6.4, 3.985, 7.104], [2.336, 0.685, 10.857], [4.627, 2.708, 13.814], [6.869, 8.812, 14.165], [7.18, 6.887, 6.251], [9.618, 8.591, 7.609], [3.955, 1.354, 13.089], [2.889, 2.609, 8.62], [0.784, 9.352, 10.033], [9.941, 4.658, 13.369], [7.983, 4.118, 9.778], [6.654, 5.325, 6.161], [7.515, 5.585, 16.779], [2.307, 5.9, 5.9], [6.117, 7.909, 5.52], [5.234, 3.617, 11.093], [0.992, 3.598, 7.094], [4.253, 4.532, 10.18], [8.722, 7.001, 5.692], [1.757, 8.331, 12.3], [6.251, 1.048, 8.668], [8.091, 9.01, 7.974], [3.847, 10.016, 16.064], [3.432, 8.661, 8.546], [2.219, 2.897, 12.189], [3.399, 3.558, 14.48], [0.709, 1.144, 8.541], [9.647, 6.09, 12.682], [4.889, 4.062, 7.673], [9.474, 6.531, 11.11], [2.571, 5.163, 8.374], [4.986, 8.916, 6.146], [0.435, 6.92, 10.529], [1.584, 0.13, 9.491], [2.51, 6.637, 16.138], [0.806, 8.001, 5.653], [0.138, 6.085, 7.318], [6.625, 2.439, 6.523], [6.174, 7.91, 12.965], [7.119, 1.228, 11.172], [10.139, 1.184, 11.514], [9.001, 4.33, 14.649], [8.91, 5.368, 10.163], [3.25, 1.722, 11.649], [2.778, 10.134, 8.539], [1.583, 8.082, 10.732], [1.266, 2.675, 8.429], [3.678, 4.028, 8.74], [6.469, 0.862, 7.043], [10.14, 6.24, 16.112], [7.119, 8.55, 11.775], [9.722, 3.571, 12.18], [7.447, 4.266, 8.303], [7.717, 10.283, 6.987], [4.834, 8.659, 7.752], [3.55, 8.438, 5.459], [6.879, 0.217, 9.98], [1.484, 5.181, 7.148], [7.299, 7.582, 7.737], [5.214, 3.725, 12.708], [8.104, 9.79, 9.386], [0.979, 4.476, 13.884], [5.354, 0.035, 6.118], [1.775, 1.491, 17.932], [2.321, 7.546, 6.081], [6.166, 9.401, 10.771], [6.18, 10.1, 14.807], [3.84, 4.51, 25.437], [6.285, 8.004, 25.485], [8.098, 0.839, 21.929], [6.605, 6.252, 23.673], [7.722, 1.005, 23.953], [10.057, 0.621, 16.325], [3.884, 6.249, 23.477], [0.757, 6.322, 20.217], [10.599, 9.942, 19.886], [9.138, 9.752, 23.476], [7.722, 4.504, 23.959], [9.092, 8.005, 25.434], [3.838, 1.005, 25.428], [2.473, 8.002, 23.955], [6.28, 1.0, 25.478], [0.755, 4.341, 19.525], [5.452, 1.039, 21.495], [2.673, 0.891, 21.856], [1.491, 8.263, 20.043], [6.186, 0.55, 17.484], [9.086, 1.007, 25.429], [10.513, 8.31, 21.61], [9.542, 6.436, 21.368], [10.386, 6.252, 25.062], [5.809, 6.824, 18.67], [2.473, 4.504, 23.959], [5.138, 9.75, 25.056], [6.604, 2.755, 23.671], [1.358, 9.753, 23.675], [9.06, 2.719, 21.314], [2.691, 9.951, 19.849], [6.284, 4.5, 25.488], [7.496, 8.506, 17.924], [9.132, 2.758, 23.477], [5.135, 6.251, 25.064], [2.47, 1.004, 23.957], [3.883, 2.76, 23.478], [6.954, 8.092, 19.993], [7.725, 8.002, 23.958], [5.8, 3.092, 21.386], [1.354, 6.252, 23.668], [8.275, 6.581, 19.947], [4.6, 4.646, 21.188], [8.09, 8.3, 21.821], [1.44, 1.134, 20.259], [9.09, 4.51, 25.434], [3.886, 9.75, 23.472], [1.353, 2.753, 23.667], [10.17, 4.46, 21.368], [2.743, 8.073, 21.813], [3.254, 7.053, 19.532], [8.083, 9.948, 19.95], [3.592, 3.142, 18.317], [1.464, 1.856, 14.561], [10.385, 9.752, 25.064], [4.105, 6.553, 21.316], [1.035, 8.0, 25.484], [1.029, 1.004, 25.486], [5.135, 2.753, 25.064], [10.316, 2.469, 19.739], [1.033, 4.5, 25.485], [7.532, 4.201, 21.909], [3.842, 8.003, 25.427], [4.119, 9.977, 21.35], [10.384, 2.753, 25.062], [3.799, 6.24, 17.743], [5.009, 2.364, 19.462], [6.418, 0.834, 19.487], [6.609, 9.751, 23.665], [9.132, 6.255, 23.476], [9.351, 9.912, 21.347], [4.002, 2.018, 16.705], [8.202, 1.398, 12.998], [2.292, 3.003, 20.012], [7.96, 9.436, 12.997], [7.413, 2.495, 20.14], [0.612, 9.897, 13.148], [4.53, 2.169, 10.763], [10.46, 0.941, 21.765], [0.75, 8.74, 15.203], [2.259, 4.808, 18.192], [8.277, 7.647, 11.111], [4.749, 4.588, 17.683], [0.223, 3.312, 16.444], [6.697, 7.213, 17.001], [0.971, 8.082, 18.022], [9.711, 4.702, 18.23], [5.108, 0.68, 16.054], [8.956, 4.39, 16.61], [8.085, 2.957, 16.88], [8.832, 2.767, 9.849], [5.504, 7.817, 21.455], [7.442, 7.878, 15.339], [5.43, 9.636, 19.761], [5.711, 2.114, 14.81], [0.928, 7.426, 16.351], [0.878, 1.684, 16.364], [5.029, 7.317, 16.352]]}, "run_times": ["melt and quench of 2 cells with the learned potential PET-MAD, 64 runs (172 atoms): 2,232 to 5,396 s each on 4 vCPUs (AMD EPYC, Intel Xeon).", "r²SCAN relaxation, 128 runs (172 atoms): 120 to 1,000 s each on 16 vCPUs (AMD EPYC, Intel Xeon).", "HSE06 single point, 4 runs (172 atoms): 479 to 562 s each on 16 vCPUs (AMD EPYC)."]}